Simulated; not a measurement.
{"series": "The Pb–Sr system: Hall coefficients", "what_changes": "the structure, and the share of Sr where the formulas differ", "about": "These values are gathered from the members' own records, and the series may have further members that aren't given here. A pair of members is compared in the methods that have both. The methods disagree on it if two put it in opposite orders, each by more than any stated margin, and it's otherwise too close to tell if one is within that margin. Signs are counted likewise. A percentage is null where the mean size is within the margin. Agreement between methods doesn't show that they're right.", "quantities": [{"quantity": "the mean weak-field Hall coefficient at 295 K, for equal mean free paths, in 1e-10 m³/C", "methods_and_checks": ["Plane-wave PAW DFT, on perfect crystals at zero pressure, some of which may really be disordered, or stable only at another pressure or temperature. The main method is r²SCAN. Every method takes the main one's 0 K lattice. The transport is semiclassical, and the scattering isn't calculated: all states are assumed to have equal paths. The mean is a third of the Hall tensor's trace, and is negative for electrons. Our Hall coefficients missed their lab check, which was fixed beforehand for equal paths. In 15 nonmagnetic compounds at room temperature, two of them silicides and none an aluminide, the main method's differed from the measured ones by a median 59%, with one sign wrong, and 5 of 14 elements' signs were wrong too. For equal times the compounds' differed by 57%, with no sign wrong. With the phonons' own scattering they differed by 39%, with no sign wrong, in the 14 that gave a value. Most of the measurements are of films or were read off figures, and three doubtful ones were left out. Other studies of three of our worst misses, which we looked for only afterwards, differ from those used by up to tenfold and lie nearer to ours, so these figures may overstate our errors up to twofold."], "members": [{"member": "SrPb3 (Pm-3m)", "note": "Its lattice has imaginary harmonic phonons at 295 K in r²SCAN, PBEsol and RPBE, of up to 5.8i meV. Whether the real crystal keeps this structure wasn't calculated. In r²SCAN, PBEsol and RPBE the program warned that its phonons hadn't converged with their meshes.", "r²SCAN": -28.3, "PBEsol": -24.1, "LAK": -30.9, "HSE06": -27.1, "r²SCAN with spin–orbit coupling": -20.4}, {"member": "Sr2Pb3 (P4/mbm)", "r²SCAN": 4.23, "PBEsol": 4.51, "LAK": 4.33, "HSE06": 4.23, "r²SCAN with spin–orbit coupling": 3.46}, {"member": "SrPb (Cmcm)", "note": "For a field along at least one axis, the Hall coefficient's sign depends on the scattering. In r²SCAN its ρλ differs 2.3-fold between directions, so a polycrystal's Hall coefficient can lie far from this mean.", "r²SCAN": -10.3, "PBEsol": -8.25, "LAK": -9.5, "HSE06": -10.4, "r²SCAN with spin–orbit coupling": -10.1}], "agreement": {"margin": 0.05, "all methods": {"on_each_member's_sign": {"agree": 3, "disagree": 0}, "on_each_pair's_order": {"agree": 3, "disagree": 0}}, "PBEsol against r²SCAN": {"on_each_member's_sign": {"agree": 3, "disagree": 0}, "on_each_pair's_order": {"agree": 3, "disagree": 0}, "mean_difference": 2.18, "mean_absolute_difference_as_percent_of_the_mean_size": 15.2, "mean_absolute_difference_in_changes_between_members_as_percent_of_their_mean_size": 12.1}, "LAK against r²SCAN": {"on_each_member's_sign": {"agree": 3, "disagree": 0}, "on_each_pair's_order": {"agree": 3, "disagree": 0}, "mean_difference": -0.567, "mean_absolute_difference_as_percent_of_the_mean_size": 8.2, "mean_absolute_difference_in_changes_between_members_as_percent_of_their_mean_size": 10.5}, "HSE06 against r²SCAN": {"on_each_member's_sign": {"agree": 3, "disagree": 0}, "on_each_pair's_order": {"agree": 3, "disagree": 0}, "mean_difference": 0.367, "mean_absolute_difference_as_percent_of_the_mean_size": 3.0, "mean_absolute_difference_in_changes_between_members_as_percent_of_their_mean_size": 4.0}, "r²SCAN with spin–orbit coupling against r²SCAN": {"on_each_member's_sign": {"agree": 3, "disagree": 0}, "on_each_pair's_order": {"agree": 3, "disagree": 0}, "mean_difference": 2.44, "mean_absolute_difference_as_percent_of_the_mean_size": 20.7, "mean_absolute_difference_in_changes_between_members_as_percent_of_their_mean_size": 26.7}}}, {"quantity": "the mean weak-field Hall coefficient at 295 K, for equal relaxation times, in 1e-10 m³/C", "methods_and_checks": ["Plane-wave PAW DFT, on perfect crystals at zero pressure, some of which may really be disordered, or stable only at another pressure or temperature. The main method is r²SCAN. Every method takes the main one's 0 K lattice. The transport is semiclassical, and the scattering isn't calculated: all states are assumed to have equal times. The mean is a third of the Hall tensor's trace, and is negative for electrons. Our Hall coefficients missed their lab check, which was fixed beforehand for equal paths. In 15 nonmagnetic compounds at room temperature, two of them silicides and none an aluminide, the main method's differed from the measured ones by a median 59%, with one sign wrong, and 5 of 14 elements' signs were wrong too. For equal times the compounds' differed by 57%, with no sign wrong. With the phonons' own scattering they differed by 39%, with no sign wrong, in the 14 that gave a value. Most of the measurements are of films or were read off figures, and three doubtful ones were left out. Other studies of three of our worst misses, which we looked for only afterwards, differ from those used by up to tenfold and lie nearer to ours, so these figures may overstate our errors up to twofold."], "members": [{"member": "SrPb3 (Pm-3m)", "note": "Its lattice has imaginary harmonic phonons at 295 K in r²SCAN, PBEsol and RPBE, of up to 5.8i meV. Whether the real crystal keeps this structure wasn't calculated. In r²SCAN, PBEsol and RPBE the program warned that its phonons hadn't converged with their meshes.", "r²SCAN": -10.4, "PBEsol": -8.91, "LAK": -11.6, "HSE06": -9.72, "r²SCAN with spin–orbit coupling": -3.21}, {"member": "Sr2Pb3 (P4/mbm)", "r²SCAN": 3.77, "PBEsol": 3.93, "LAK": 4.16, "HSE06": 3.8, "r²SCAN with spin–orbit coupling": 2.41}, {"member": "SrPb (Cmcm)", "note": "For a field along at least one axis, the Hall coefficient's sign depends on the scattering. In r²SCAN its ρλ differs 2.3-fold between directions, so a polycrystal's Hall coefficient can lie far from this mean.", "r²SCAN": -3.87, "PBEsol": -2.18, "LAK": -2.74, "HSE06": -3.49, "r²SCAN with spin–orbit coupling": -3.93}], "agreement": {"margin": 0.05, "all methods": {"on_each_member's_sign": {"agree": 3, "disagree": 0}, "on_each_pair's_order": {"agree": 2, "disagree": 1}}, "PBEsol against r²SCAN": {"on_each_member's_sign": {"agree": 3, "disagree": 0}, "on_each_pair's_order": {"agree": 3, "disagree": 0}, "mean_difference": 1.11, "mean_absolute_difference_as_percent_of_the_mean_size": 18.5, "mean_absolute_difference_in_changes_between_members_as_percent_of_their_mean_size": 10.8}, "LAK against r²SCAN": {"on_each_member's_sign": {"agree": 3, "disagree": 0}, "on_each_pair's_order": {"agree": 3, "disagree": 0}, "mean_difference": 0.107, "mean_absolute_difference_as_percent_of_the_mean_size": 15.1, "mean_absolute_difference_in_changes_between_members_as_percent_of_their_mean_size": 16.4}, "HSE06 against r²SCAN": {"on_each_member's_sign": {"agree": 3, "disagree": 0}, "on_each_pair's_order": {"agree": 3, "disagree": 0}, "mean_difference": 0.363, "mean_absolute_difference_as_percent_of_the_mean_size": 6.0, "mean_absolute_difference_in_changes_between_members_as_percent_of_their_mean_size": 4.6}, "r²SCAN with spin–orbit coupling against r²SCAN": {"on_each_member's_sign": {"agree": 3, "disagree": 0}, "on_each_pair's_order": {"agree": 2, "disagree": 1}, "mean_difference": 1.92, "mean_absolute_difference_as_percent_of_the_mean_size": 47.7, "mean_absolute_difference_in_changes_between_members_as_percent_of_their_mean_size": 60.3}}}, {"quantity": "the transverse magnetoresistance at 295 K, in 10 T and for a path of 10 nm, in %", "methods_and_checks": ["Plane-wave PAW DFT, on perfect crystals at zero pressure, some of which may really be disordered, or stable only at another pressure or temperature. The main method is r²SCAN. Every method takes the main one's 0 K lattice. The transport is semiclassical, and the scattering isn't calculated: all states are assumed to have equal paths. It's a mean over three axes at right angles, and has no lab check."], "members": [{"member": "SrPb3 (Pm-3m)", "note": "Its lattice has imaginary harmonic phonons at 295 K in r²SCAN, PBEsol and RPBE, of up to 5.8i meV. Whether the real crystal keeps this structure wasn't calculated. In r²SCAN, PBEsol and RPBE the program warned that its phonons hadn't converged with their meshes.", "r²SCAN": 7.5, "PBEsol": 6.9, "LAK": 7.8, "HSE06": 7.4, "r²SCAN with spin–orbit coupling": 3.7}, {"member": "Sr2Pb3 (P4/mbm)", "r²SCAN": 2.5, "PBEsol": 2.3, "LAK": 2.4, "HSE06": 2.6, "r²SCAN with spin–orbit coupling": 1.7}, {"member": "SrPb (Cmcm)", "r²SCAN": 1.1, "PBEsol": 1.2, "LAK": 1.1, "HSE06": 1.2, "r²SCAN with spin–orbit coupling": 1.2}], "agreement": {"margin": 0.01, "all methods": {"on_each_member's_sign": {"agree": 3, "disagree": 0}, "on_each_pair's_order": {"agree": 3, "disagree": 0}}, "PBEsol against r²SCAN": {"on_each_member's_sign": {"agree": 3, "disagree": 0}, "on_each_pair's_order": {"agree": 3, "disagree": 0}, "mean_difference": -0.233, "mean_absolute_difference_as_percent_of_the_mean_size": 8.1, "mean_absolute_difference_in_changes_between_members_as_percent_of_their_mean_size": 10.9}, "LAK against r²SCAN": {"on_each_member's_sign": {"agree": 3, "disagree": 0}, "on_each_pair's_order": {"agree": 3, "disagree": 0}, "mean_difference": 0.0667, "mean_absolute_difference_as_percent_of_the_mean_size": 3.6, "mean_absolute_difference_in_changes_between_members_as_percent_of_their_mean_size": 6.2}, "HSE06 against r²SCAN": {"on_each_member's_sign": {"agree": 3, "disagree": 0}, "on_each_pair's_order": {"agree": 3, "disagree": 0}, "mean_difference": 0.0333, "mean_absolute_difference_as_percent_of_the_mean_size": 2.7, "mean_absolute_difference_in_changes_between_members_as_percent_of_their_mean_size": 3.1}, "r²SCAN with spin–orbit coupling against r²SCAN": {"on_each_member's_sign": {"agree": 3, "disagree": 0}, "on_each_pair's_order": {"agree": 3, "disagree": 0}, "mean_difference": -1.5, "mean_absolute_difference_as_percent_of_the_mean_size": 42.3, "mean_absolute_difference_in_changes_between_members_as_percent_of_their_mean_size": 60.9}}}]}